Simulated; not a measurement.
{"material": "amorphous SiO₂/largely crystalline HfO₂ with an oxide layer of 50% Hg and 50% Lu", "family": "dipole layers between amorphous silica and largely crystalline hafnia", "design": {"dopant": "Lu", "codopant": "Hg", "share": 50}, "added_cations_1e14_per_cm2": {"Hg": 3.63, "Lu": 3.63}, "method": "Learned potentials made this structure. NEP89 quenched the two films, and PET-MAD relaxed them, and then, with every mass set to 25 u, melted the middle of the stack at 5000 K, held it at 3200 K for 4.5 ps, cooled it to 1400 K in 9 ps and then to 100 K, and relaxed it. r²SCAN at 500 eV (PAW, Γ point, dipole correction) then relaxed it for up to 12 steps, towards 0.12 eV/Å. Atoms tagged 0 stayed where the potentials put them, and those tagged 2 moved as one body. The undoped stacks' and crystalline oxides' values were calculated beforehand in the DFT code, with the same PAW files. A threshold shift is the vacuum step of a blank, which is the same stack with a layer of HfO₂, less this stack's.", "check_against_measurements": "This method missed its check: for six elements, differences between mean shifts were 0.32 V off, where 0.25 was allowed and predicting no change gives 0.44. That supports a large change's direction, and not its size. The other quantities are unchecked. No measured shift was compared for Hg. No measured shift was compared for Lu.", "limits": "There is no silicon channel, gate metal or fixed charge, and the layer was put at the interface by hand. The potentials have no explicit long-range electrostatics. PET-MAD's energies favour large dipoles more than r²SCAN's do, so it probably exaggerates differences between layers. The slab's free faces can set its gap. The melt's height is fixed by an assumed volume for each oxide, which the added thickness mostly repeats.", "note": "This is one small glass. Its step scatters from glass to glass by 0.6 to 1.2 V, depending on the layer, so only the mean of many is a prediction. A state's shares are as the DFT code divides it among the atoms, and another division would give other shares.", "zero_of_the_shifts": "The blank only adds HfO₂ to HfO₂, which should shift nothing, yet its vacuum step lies 0.26 ± 0.05 V from that of the stack with no layer, for an unknown cause. So the zero of these shifts is unsure by about that much, and those from the blank were mostly more negative than the measured ones.", "left_out_of_the_mean_because": "the gap was under 0.2 eV", "r2SCAN": {"vacuum_step_hafnia_less_silica_eV": -2.09, "slab_gap_eV": 0.002, "highest_filled_state_shares": {"Si": 0.02, "O": 0.67, "Hf": 0.01, "Hg": 0.28, "Lu": 0.01}, "lowest_empty_state_shares": {"Si": 0.03, "O": 0.76, "Hf": 0.01, "Hg": 0.19, "Lu": 0.01}, "threshold_shift_V": 0.474, "largest_force_left_eV_per_angstrom": 0.09, "dopants": {"Hg": {"effective_coordination_number": 3.18, "oxygen_bond_angstrom": 2.278, "share_of_its_oxygens_on_Si": 0.31, "share_of_its_oxygens_on_Hf": 0.62}, "Lu": {"effective_coordination_number": 5.37, "oxygen_bond_angstrom": 2.194, "share_of_its_oxygens_on_Si": 0.45, "share_of_its_oxygens_on_Hf": 0.6}}, "Si_O_Si_bridges": 42, "oxygens_on_one_Si": 12, "O_O_bonds": 0}, "structure_from_the_learned_potentials": {"cell_angstrom": [10.5, 10.5, 29.0], "elements": "Si O Si O O O O O O Si O O O O Si Si O Si O Si O O O O Si O Si Si O O Si O O Si Si Si O O O Si O Si O O O Si Si Si Si O O O O O O O O O O O Si Si O O Si O O Si O O O O Hf O O O O O O O O O O O Hf Hf Hf O Hf O O O O O Hf Hf O O Hf O Hf O O O Hf O O O O Hf Hf O O Hf O O O O Hf Hf O O Hf Hf O O Hf O O Hf O O O Hf Hf O O O Hf O Hf O Hf O O O O Hg Lu Hg Hg O O O O Lu Lu O Hg O Lu O", "tags": "111010101100101011100001100001100000100110101101111001101110001000011100111121222112111212221112212122221211222122212111211211122111122112212222111111111111111111", "positions_angstrom": [[4.526, 9.564, 14.133], [10.381, 0.956, 10.31], [2.928, 9.745, 11.492], [9.895, 1.526, 6.184], [8.891, 3.195, 15.05], [2.95, 8.216, 5.461], [3.61, 9.162, 12.838], [3.954, 6.67, 8.886], [5.79, 0.653, 18.05], [0.093, 0.495, 11.892], [7.539, 0.433, 5.415], [5.524, 9.154, 5.386], [0.402, 6.645, 11.961], [8.316, 4.594, 7.827], [7.086, 8.127, 10.22], [4.426, 3.384, 8.709], [5.968, 10.079, 13.648], [8.088, 5.344, 9.257], [1.939, 2.483, 10.376], [0.412, 2.685, 6.726], [1.203, 8.597, 7.373], [1.874, 0.763, 8.351], [1.94, 2.366, 6.31], [7.231, 4.377, 10.273], [0.594, 5.9, 13.406], [10.326, 4.081, 6.161], [7.068, 9.426, 5.856], [8.041, 10.284, 8.456], [0.317, 2.795, 8.355], [5.517, 8.42, 10.015], [1.595, 2.902, 13.299], [9.375, 7.399, 7.407], [2.1, 6.208, 6.956], [9.219, 7.242, 5.789], [4.06, 9.236, 6.116], [2.875, 1.327, 7.161], [1.581, 6.65, 14.418], [3.12, 4.274, 8.381], [8.546, 5.795, 5.464], [9.232, 4.75, 15.393], [7.416, 7.775, 11.748], [1.636, 7.568, 6.183], [7.471, 6.868, 9.25], [5.764, 4.244, 8.356], [1.132, 4.407, 13.049], [3.341, 2.212, 11.13], [8.265, 1.59, 6.292], [4.191, 8.24, 9.15], [0.237, 6.51, 10.348], [4.473, 3.011, 10.325], [7.734, 9.644, 9.912], [0.289, 7.352, 5.256], [3.415, 0.221, 6.117], [9.54, 5.488, 10.001], [3.039, 8.828, 10.151], [9.588, 9.929, 8.12], [7.954, 5.367, 16.245], [3.689, 0.643, 11.152], [9.335, 10.367, 12.618], [7.849, 1.303, 7.871], [10.303, 8.498, 8.17], [2.657, 5.803, 8.43], [1.558, 5.96, 9.606], [7.112, 9.356, 7.488], [8.732, 4.411, 6.283], [4.313, 8.902, 7.667], [8.168, 8.371, 5.255], [0.959, 1.704, 9.354], [1.372, 9.984, 11.834], [10.44, 7.985, 9.704], [4.19, 2.051, 7.807], [7.878, 3.098, 5.79], [2.843, 1.523, 16.17], [6.363, 3.563, 18.483], [0.891, 5.964, 20.096], [1.101, 0.368, 16.245], [0.788, 4.264, 23.744], [4.04, 3.166, 19.4], [4.289, 4.264, 23.744], [0.789, 9.513, 23.745], [9.541, 1.854, 21.735], [4.257, 0.656, 20.13], [0.969, 8.506, 19.712], [7.789, 9.512, 23.744], [4.375, 9.761, 18.435], [4.513, 4.726, 18.116], [6.132, 7.38, 19.594], [4.29, 9.512, 23.744], [2.558, 7.206, 19.563], [6.04, 9.83, 21.925], [6.038, 1.857, 21.735], [9.54, 9.829, 21.924], [5.783, 8.467, 17.738], [4.371, 5.76, 16.32], [0.688, 4.636, 18.403], [2.538, 8.362, 23.315], [4.286, 7.072, 23.682], [6.153, 5.384, 13.969], [9.54, 3.113, 23.317], [7.816, 8.418, 19.703], [4.29, 5.697, 22.214], [7.792, 4.263, 23.745], [7.792, 7.071, 23.685], [4.291, 1.823, 23.691], [9.637, 7.553, 19.594], [2.539, 4.582, 21.926], [1.634, 2.808, 17.68], [3.853, 0.232, 15.092], [9.54, 4.577, 21.922], [6.04, 3.112, 23.318], [9.54, 8.362, 23.316], [7.77, 1.198, 20.061], [0.79, 7.071, 23.689], [4.291, 0.45, 22.219], [2.534, 7.108, 21.731], [4.33, 5.883, 19.918], [0.79, 1.822, 23.69], [0.06, 4.55, 16.366], [7.888, 4.924, 18.28], [0.817, 9.966, 18.082], [2.541, 1.86, 21.736], [9.633, 6.029, 18.311], [9.63, 1.902, 19.629], [2.54, 3.114, 23.319], [0.803, 0.627, 19.971], [9.799, 8.715, 17.857], [2.427, 2.037, 19.58], [6.041, 4.58, 21.926], [6.04, 7.105, 21.733], [5.89, 1.9, 19.544], [7.7, 5.836, 20.095], [0.793, 3.253, 19.97], [9.255, 3.413, 18.362], [7.791, 0.447, 22.217], [0.789, 5.699, 22.215], [4.31, 8.432, 19.919], [6.176, 6.043, 18.02], [7.79, 1.821, 23.687], [0.791, 0.45, 22.218], [9.61, 5.691, 14.117], [7.792, 5.696, 22.215], [9.543, 7.105, 21.733], [6.04, 8.362, 23.314], [2.541, 9.834, 21.927], [0.55, 1.831, 12.724], [2.679, 8.485, 17.745], [2.829, 0.607, 18.076], [6.737, 4.989, 12.089], [7.798, 9.14, 13.268], [7.898, 9.605, 17.054], [7.127, 1.244, 15.505], [4.528, 8.197, 15.062], [3.109, 2.73, 12.668], [7.706, 8.298, 15.191], [4.244, 3.028, 16.569], [10.366, 2.243, 16.285], [6.236, 6.97, 15.887], [2.445, 5.706, 18.042], [5.244, 3.878, 14.99], [9.756, 0.862, 17.928], [2.858, 7.131, 15.961], [1.695, 2.609, 14.899]]}, "structure_after_r2SCAN": {"cell_angstrom": [10.5, 10.5, 29.0], "elements": "Si O Si O O O O O O Si O O O O Si Si O Si O Si O O O O Si O Si Si O O Si O O Si Si Si O O O Si O Si O O O Si Si Si Si O O O O O O O O O O O Si Si O O Si O O Si O O O O Hf O O O O O O O O O O O Hf Hf Hf O Hf O O O O O Hf Hf O O Hf O Hf O O O Hf O O O O Hf Hf O O Hf O O O O Hf Hf O O Hf Hf O O Hf O O Hf O O O Hf Hf O O O Hf O Hf O Hf O O O O Hg Lu Hg Hg O O O O Lu Lu O Hg O Lu O", "tags": "111010101100101011100001100001100000100110101101111001101110001000011100111121222112111212221112212122221211222122212111211211122111122112212222111111111111111111", "positions_angstrom": [[4.612, 9.434, 14.006], [10.405, 0.939, 10.28], [2.991, 9.744, 11.41], [9.895, 1.526, 6.184], [8.855, 2.964, 14.837], [2.95, 8.216, 5.461], [3.726, 9.09, 12.691], [3.954, 6.67, 8.886], [5.89, 0.531, 17.68], [0.158, 0.526, 11.854], [7.539, 0.433, 5.415], [5.524, 9.154, 5.386], [0.423, 6.666, 11.909], [8.316, 4.594, 7.827], [7.055, 8.13, 10.173], [4.426, 3.384, 8.709], [6.072, 10.01, 13.58], [8.077, 5.388, 9.201], [2.003, 2.448, 10.345], [0.412, 2.685, 6.726], [1.203, 8.597, 7.373], [1.874, 0.763, 8.351], [1.94, 2.366, 6.31], [7.176, 4.365, 10.127], [0.611, 5.835, 13.29], [10.326, 4.081, 6.161], [7.068, 9.426, 5.856], [8.041, 10.284, 8.456], [0.317, 2.795, 8.355], [5.487, 8.442, 10.02], [1.67, 2.898, 13.183], [9.375, 7.399, 7.407], [2.1, 6.208, 6.956], [9.219, 7.242, 5.789], [4.06, 9.236, 6.116], [2.875, 1.327, 7.161], [1.477, 6.63, 14.366], [3.12, 4.274, 8.381], [8.546, 5.795, 5.464], [9.236, 4.527, 15.142], [7.415, 7.708, 11.681], [1.636, 7.568, 6.183], [7.415, 6.885, 9.179], [5.764, 4.244, 8.356], [1.333, 4.431, 12.899], [3.415, 2.157, 11.069], [8.265, 1.59, 6.292], [4.178, 8.24, 9.131], [0.223, 6.518, 10.311], [4.531, 3.021, 10.31], [7.727, 9.638, 9.912], [0.289, 7.352, 5.256], [3.415, 0.221, 6.117], [9.48, 5.533, 10.017], [2.988, 8.816, 10.086], [9.588, 9.929, 8.12], [7.989, 5.191, 15.981], [3.809, 0.603, 11.038], [9.436, 10.354, 12.597], [7.849, 1.303, 7.871], [10.303, 8.498, 8.17], [2.657, 5.803, 8.43], [1.525, 5.93, 9.572], [7.112, 9.356, 7.488], [8.732, 4.411, 6.283], [4.313, 8.902, 7.667], [8.168, 8.371, 5.255], [0.974, 1.706, 9.338], [1.486, 10.085, 11.856], [10.437, 8.001, 9.704], [4.19, 2.051, 7.807], [7.878, 3.098, 5.79], [2.89, 1.404, 15.964], [6.446, 3.408, 18.227], [0.978, 5.796, 19.794], [1.174, 0.216, 15.977], [0.886, 4.087, 23.438], [4.124, 2.987, 19.119], [4.388, 4.088, 23.439], [0.887, 9.336, 23.439], [9.639, 1.678, 21.429], [4.399, 0.466, 19.808], [1.078, 8.345, 19.469], [7.887, 9.335, 23.438], [4.464, 9.592, 18.131], [4.612, 4.566, 17.87], [6.246, 7.237, 19.316], [4.389, 9.336, 23.439], [2.647, 7.045, 19.296], [6.138, 9.653, 21.619], [6.136, 1.68, 21.43], [9.639, 9.653, 21.618], [5.893, 8.325, 17.473], [4.465, 5.571, 16.056], [0.765, 4.461, 18.121], [2.637, 8.185, 23.01], [4.384, 6.896, 23.376], [6.155, 5.349, 13.808], [9.638, 2.936, 23.012], [7.944, 8.263, 19.357], [4.388, 5.521, 21.909], [7.89, 4.086, 23.44], [7.89, 6.894, 23.379], [4.389, 1.646, 23.386], [9.76, 7.363, 19.297], [2.637, 4.405, 21.62], [1.681, 2.62, 17.425], [3.965, 0.088, 14.971], [9.638, 4.4, 21.616], [6.138, 2.936, 23.012], [9.638, 8.185, 23.01], [7.851, 1.014, 19.755], [0.888, 6.894, 23.383], [4.389, 0.274, 21.913], [2.632, 6.932, 21.425], [4.407, 5.711, 19.635], [0.888, 1.645, 23.385], [0.075, 4.334, 16.084], [7.975, 4.752, 18.008], [0.932, 9.758, 17.797], [2.64, 1.683, 21.431], [9.719, 5.835, 18.022], [9.706, 1.708, 19.334], [2.638, 2.938, 23.014], [0.881, 0.459, 19.641], [9.988, 8.463, 17.537], [2.501, 1.882, 19.308], [6.139, 4.403, 21.621], [6.139, 6.929, 21.427], [5.985, 1.733, 19.248], [7.8, 5.684, 19.803], [0.869, 3.093, 19.696], [9.32, 3.217, 18.084], [7.889, 0.271, 21.912], [0.887, 5.523, 21.909], [4.402, 8.266, 19.615], [6.266, 5.891, 17.756], [7.888, 1.644, 23.381], [0.889, 0.273, 21.912], [9.609, 5.452, 13.859], [7.89, 5.52, 21.91], [9.641, 6.928, 21.427], [6.138, 8.186, 23.009], [2.639, 9.657, 21.622], [0.532, 1.915, 12.627], [2.76, 8.356, 17.484], [2.916, 0.452, 17.813], [6.69, 4.976, 11.939], [7.929, 9.073, 13.149], [8.062, 9.498, 16.86], [6.755, 1.185, 15.311], [4.615, 8.046, 14.874], [3.191, 2.622, 12.618], [7.803, 8.237, 15.077], [4.324, 2.863, 16.35], [10.391, 2.042, 16.032], [6.32, 6.82, 15.678], [2.514, 5.562, 17.739], [5.343, 3.734, 14.774], [9.742, 0.618, 17.626], [2.915, 6.946, 15.783], [1.748, 2.552, 14.761]]}, "run_times": ["melt and quench of 2 cells with the learned potential PET-MAD, 64 runs (162 atoms): 2,402 to 5,779 s each on 4 vCPUs (AMD EPYC, Intel Xeon).", "r²SCAN relaxation, 122 runs (162 atoms): 155 to 1,559 s each on 16 vCPUs (AMD EPYC, Intel Xeon).", "HSE06 single point, 3 runs (162 atoms): 502 to 911 s each on 16 vCPUs (AMD EPYC, Intel Xeon)."]}